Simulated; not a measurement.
{"formula": "Sc3Zr3MnTe2", "space_group": "P-62m", "property": "electric field gradients and quadrupole couplings", "method": {"name": "r²SCAN", "program": "dft", "known_error": "In our tests on 74 crystals, none a known magnet or with a U, 83 quadrupole couplings lay typically 10% from the measured ones, but small ones can be far off, and in four salts with nearly degenerate d orbitals Fe's Mössbauer splittings were mostly 1.6 to 3 times too large."}, "notes": ["The gradients are for atoms at rest. Vzz is the tensor's principal value of largest size. A coupling is the size of eQVzz/h, for the isotope's tabulated quadrupole moment Q (Stone, IAEA, INDC(NDS)-0833, 2021).", "Spin–orbit coupling is left out, which can move the gradients at and beside Te. In our tests it moved some heavy elements' by next to nothing, and Bi's in Bi₂Se₃ by over half.", "The remaining notes are on the crystal's structure and ground state.", "r²SCAN can give a metal moments that are too large, or that the real one lacks, and can choose the wrong order."], "caution": "Some of these results are doubtful; see the notes after them.", "structure": {"cell": {"a": 7.721, "c": 3.775}, "sites": [["Sc", "3f", 0.2445, 0, 0], ["Zr", "3g", 0.6003, 0, 0.5], ["Mn", "1b", 0, 0, 0.5], ["Te", "2c", "1/3", "2/3", 0]], "relaxed_in": "r²SCAN", "starting_structure": "a calculated one from the Open Quantum Materials Database"}, "values": {"sites": {"Sc": {"Vzz_1e21_V_per_m2": 1.43, "asymmetry": 0.81, "Vzz_axis": "at 45° to its shortest bond (to Mn)", "isotope": "45Sc", "quadrupole_coupling_size_MHz": 7.62, "highest_NQR_line_MHz": 1.52}, "Zr": {"Vzz_1e21_V_per_m2": -7.28, "asymmetry": 0.44, "isotope": "91Zr", "quadrupole_coupling_size_MHz": 31.0, "highest_NQR_line_MHz": 8.97}, "Mn": {"Vzz_1e21_V_per_m2": 4.79, "asymmetry": 0.61, "isotope": "55Mn", "quadrupole_coupling_size_MHz": 38.2, "highest_NQR_line_MHz": 10.8}, "Te": {"Vzz_1e21_V_per_m2": -5.19, "asymmetry": 0.06}}}, "ground_state": {"method": "r²SCAN", "program": "dft", "energy_above_hull_meV_per_atom": 81, "magnetic_order": "antiferromagnetic"}, "notes_on_the_results": {"notes": ["At Zr, Mn and Te, a coarser mesh of k-points may change the gradient by up to a quarter, or by 0.04 × 10²¹ V/m² where it is small.", "The gradients are those of the magnetic state, whose order, uneven filling of the orbitals or slight distortion can give a site a gradient or an asymmetry that the structure's symmetry forbids. Where it makes a site's atoms differ, the largest is given. Vzz runs from −1.39 to +1.43 at Sc and from −7.28 to −5.90 at Zr. An NQR line leaves out the hyperfine field of that order, which would split it.", "Where the asymmetry is near 1, Vzz's sign and axis say little.", "The remaining notes are on the crystal's structure and ground state.", "Another structure of this formula, one from OQMD in space group P-62m too but with its atoms arranged differently, lies 62 meV per atom below the crystal.", "In its magnetic order, a distortion shifts atoms by up to 0.02 Å, which is averaged out in the structure that is given."]}, "run_times": {"this_property": ["r²SCAN single point with electric field gradients, 2 runs (18 atoms, spin-polarised): 2.1 min (240 k-points) and 3.9 min (504 k-points) on 16 vCPUs (Intel Xeon)."]}}